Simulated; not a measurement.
{"formula": "SrBiO3", "space_group": "C2/c", "property": "Seebeck coefficient against doping and temperature", "of": {"carriers": "electrons"}, "method": {"name": "Boltzmann equation at a constant relaxation time, on HSE06's bands with spin–orbit coupling, as our own script fitted them to its levels and r²SCAN's", "program": "The DFT code and BoltzTraP2 26.3.1", "known_error": "In our tests on 16 doped crystals with gaps under 1 eV in r²SCAN, it missed 66 measured coefficients by 20 μV/K in the median, and nine in ten by under 70."}, "notes": ["BoltzTraP2 interpolated the bands from 476 k-points that symmetry leaves distinct, and misses further points near the edges by about 3 meV.", "Each mass is that of one parabolic band with as many electrons and the same conductivity or Seebeck coefficient.", "The values without an axis are for grains of all orientations side by side. In so low a symmetry the axes are the conductivity's principal ones, which are found anew at each doping and temperature.", "While one sign of carrier conducts, the coefficient depends on how the relaxation time changes with energy, and not on its length. The second set of values has scattering in proportion to the density of states, which in doped crystals missed measurements by more, nearly always falling short, and sometimes had the wrong sign.", "Doping only moves the Fermi level in the static crystal's bands, which is crude at 10²¹ per cm³. Phonon drag and polarons are left out, and whether the crystal can be so doped or so heated isn't calculated."], "structure": {"cell": {"a": 10.582, "b": 6.047, "c": 10.328, "beta": 109.21}, "sites": [["Sr", "8f", 0.1371, 0.2038, 0.6311], ["Bi", "4c", 0.25, 0.25, 0], ["Bi", "4e", 0, 0.276, 0.25], ["O", "8f", 0.0786, 0.2313, 0.0647], ["O", "8f", 0.1523, 0.4587, 0.8309], ["O", "8f", 0.1759, 0.027, 0.3736]], "relaxed_in": "r²SCAN", "starting_structure": "a calculated one from the Alexandria database"}, "values": {"net_doping_per_cm3": [1e+18, 1e+19, 1e+20, 1e+21], "seebeck_coefficient_microvolt_per_K": {"300 K": [-428, -239, -87, -32], "600 K": [-527, -332, -153, -56], "900 K": [-585, -390, -204, -75]}, "seebeck_coefficient_with_scattering_by_density_of_states_microvolt_per_K": {"300 K": [-350, -173, -55, 4], "600 K": [-461, -268, -103, 7], "900 K": [-518, -322, -140, 0]}, "seebeck_coefficient_by_axis_microvolt_per_K": {"best conducting": {"300 K": [-419, -232, -86, -28], "600 K": [-523, -328, -152, -51], "900 K": [-583, -388, -202, -68]}, "second": {"300 K": [-440, -248, -88, -32], "600 K": [-532, -336, -154, -56], "900 K": [-587, -392, -205, -76]}, "third": {"300 K": [-430, -241, -87, -37], "600 K": [-528, -332, -153, -64], "900 K": [-586, -392, -207, -83]}}, "conductivity_over_relaxation_time_1e18_per_ohm_m_s": {"300 K": [0.071, 0.71, 6.8, 52], "600 K": [0.068, 0.68, 6.6, 50], "900 K": [0.064, 0.64, 6.2, 46]}, "conductivity_over_relaxation_time_by_axis_1e18_per_ohm_m_s": {"best conducting": {"300 K": [0.097, 0.95, 8.7, 65], "600 K": [0.089, 0.88, 8.4, 62], "900 K": [0.083, 0.82, 7.9, 57]}, "second": {"300 K": [0.058, 0.6, 6.1, 47], "600 K": [0.06, 0.6, 5.9, 45], "900 K": [0.057, 0.57, 5.5, 42]}, "third": {"300 K": [0.058, 0.58, 5.7, 45], "600 K": [0.056, 0.56, 5.4, 44], "900 K": [0.054, 0.53, 5.1, 41]}}, "undoped_seebeck_coefficient_microvolt_per_K": {"900 K": -318}, "undoped_seebeck_coefficient_with_scattering_by_density_of_states_microvolt_per_K": {"900 K": -693}, "undoped_seebeck_coefficient_by_axis_microvolt_per_K": {"best conducting": {"900 K": -398}, "second": {"900 K": -179}, "third": {"900 K": -355}}, "undoped_conductivity_over_relaxation_time_1e18_per_ohm_m_s": {"900 K": 0.0052}, "undoped_conductivity_over_relaxation_time_by_axis_1e18_per_ohm_m_s": {"best conducting": {"900 K": 0.0063}, "second": {"900 K": 0.0048}, "third": {"900 K": 0.0045}}, "undoped_carriers_of_each_sign_per_cm3": {"900 K": 5.8e+16}, "fermi_level_above_the_conduction_band_bottom_eV": {"300 K": [-0.06, 0.01, 0.12, 0.45], "600 K": [-0.18, -0.05, 0.1, 0.43], "900 K": [-0.32, -0.14, 0.06, 0.41]}, "conductivity_mass_in_electron_masses": {"300 K": [0.4, 0.4, 0.41, 0.54], "600 K": [0.41, 0.41, 0.43, 0.56], "900 K": [0.44, 0.44, 0.46, 0.61]}, "seebeck_mass_in_electron_masses": {"300 K": [0.6, 0.62, 0.66, 1.1], "600 K": [0.65, 0.65, 0.68, 0.96], "900 K": [0.69, 0.69, 0.72, 0.86]}, "highest_power_factor_over_relaxation_time_1e10_W_per_m_K2_s": {"300 K": 5.5, "600 K": 17, "900 K": 31}, "doping_at_that_power_factor_per_cm3": {"300 K": 5e+19, "600 K": 8e+20, "900 K": 4e+20}, "seebeck_coefficient_at_that_power_factor_microvolt_per_K": {"300 K": -123, "600 K": -64, "900 K": -115}, "with_a_coefficient_of_at_least_100_microvolt_per_K": {"highest_power_factor_over_relaxation_time_1e10_W_per_m_K2_s": {"600 K": 16}, "doping_at_that_power_factor_per_cm3": {"600 K": 2e+20}, "seebeck_coefficient_at_that_power_factor_microvolt_per_K": {"600 K": -124}}, "gap_of_these_bands_eV": 1.29}, "ground_state": {"method": "r²SCAN", "program": "dft", "energy_above_hull_meV_per_atom": 14, "magnetic_order": "none"}, "notes_on_the_results": {"notes": ["The bands are r²SCAN's, corrected by a fit to HSE06's own levels at 36 k-points. Near the edges the fit misses a point that is left out of it by about 3 meV, on average.", "The bands have a gap of 1.29 eV, against a gap of 0.84 eV in r²SCAN with spin–orbit coupling.", "Within 0.3 eV of their bottom, the conduction bands have minima at the zone-boundary point k = (1, 0, 0) (one valley) and at Γ (one valley, 0.03 eV higher). Here k is in the reciprocal axes of the conventional cell. Valleys with a barrier of under 15 meV between them count as one.", "The undoped values hang on the gap, and the coefficient above all on the assumption that electrons and holes have the same relaxation time. At 900 K they hold only for a perfect crystal, since a real one's defects can outnumber so few carriers. At 300 and 600 K the gap is too wide for the sums to give them.", "The highest power factor is sought among the dopings of 10¹⁷ to 10²¹ per cm³ that give the coefficient the carriers' own sign, and leave the Fermi level within 0.5 eV of the gap. At 600 K its coefficient is under 100 μV/K in size, so the carriers' own conduction of heat would leave a poor thermoelectric.", "The remaining notes are on the crystal's structure and ground state.", "The crystal lies 14 meV per atom above another structure of this formula, a measured one (COD 1008815) in space group P2_1/c.", "At its size, the gap in r²SCAN is typically 20 to 40% too narrow, by our tests, and can be under half the real one."]}, "run_times": {"this_property": ["r²SCAN+SOC single point with band energies, 9 runs (20 atoms, 64 k-points): from 20 s (bands at 39 k-points) to 82 s (bands at 37 k-points) on 16 vCPUs, summing to 7.2 min.", "Gaussian-process model of a hybrid's correction to the bands, 3 runs: 1 s each on 4 vCPUs (Intel Xeon), summing to 3 s.", "HSE06+SOC single point with band energies, 3 runs (20 atoms, 15 k-points, light settings): from 50 s to 2.9 min (both of those: bands at 9 k-points) on 32 vCPUs, summing to 5.3 min.", "BoltzTraP2, band interpolation and Boltzmann transport (20 atoms, 4 bands, 476 irreducible k-points): 4 s on 4 vCPUs (AMD EPYC).", "BoltzTraP2, band interpolation and search for valleys (20 atoms, 4 bands, 476 irreducible k-points): 3 s on 4 vCPUs (AMD EPYC).", "Together these used 4.8 vCPU-hours."]}}